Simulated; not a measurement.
{"material": "amorphous SiO₂/largely crystalline HfO₂ with an oxide layer of 50% Sr and 50% Zr", "family": "dipole layers between amorphous silica and largely crystalline hafnia", "design": {"dopant": "Zr", "codopant": "Sr", "share": 50}, "added_cations_1e14_per_cm2": {"Sr": 3.63, "Zr": 3.63}, "method": "Learned potentials made this structure. NEP89 quenched the two films, and PET-MAD relaxed them, and then, with every mass set to 25 u, melted the middle of the stack at 5000 K, held it at 3200 K for 4.5 ps, cooled it to 1400 K in 9 ps and then to 100 K, and relaxed it. r²SCAN at 500 eV (PAW, Γ point, dipole correction) then relaxed it for up to 12 steps, towards 0.12 eV/Å. Atoms tagged 0 stayed where the potentials put them, and those tagged 2 moved as one body. The undoped stacks' and crystalline oxides' values were calculated beforehand in the DFT code, with the same PAW files. A threshold shift is the vacuum step of a blank, which is the same stack with a layer of HfO₂, less this stack's.", "check_against_measurements": "This method missed its check: for six elements, differences between mean shifts were 0.32 V off, where 0.25 was allowed and predicting no change gives 0.44. That supports a large change's direction, and not its size. The other quantities are unchecked. Measured with Sr alone, in other stacks: the most negative of five caps of unknown dose (Kirsch et al., Applied Physics Letters, 2008), whose shifts were 0.25 to 0.6 V in size (Sivasubramani et al., VLSI Symposium 2007). No measured shift was compared for Zr.", "limits": "There is no silicon channel, gate metal or fixed charge, and the layer was put at the interface by hand. The potentials have no explicit long-range electrostatics. PET-MAD's energies favour large dipoles more than r²SCAN's do, so it probably exaggerates differences between layers. The slab's free faces can set its gap. The melt's height is fixed by an assumed volume for each oxide, which the added thickness mostly repeats.", "note": "This is one small glass. Its step scatters from glass to glass by 0.6 to 1.2 V, depending on the layer, so only the mean of many is a prediction. A state's shares are as the DFT code divides it among the atoms, and another division would give other shares.", "zero_of_the_shifts": "The blank only adds HfO₂ to HfO₂, which should shift nothing, yet its vacuum step lies 0.26 ± 0.05 V from that of the stack with no layer, for an unknown cause. So the zero of these shifts is unsure by about that much, and those from the blank were mostly more negative than the measured ones.", "threshold_shift_of_all_cells_V": {"mean": -0.602, "standard_error": 0.078, "cells": 128, "mean_from_the_stack_with_no_layer": -0.338}, "r2SCAN": {"vacuum_step_hafnia_less_silica_eV": -0.419, "slab_gap_eV": 4.101, "highest_filled_state_shares": {"O": 0.96, "Si": 0.0, "Hf": 0.03, "Zr": 0.0, "Sr": 0.0}, "lowest_empty_state_shares": {"O": 0.39, "Si": 0.0, "Hf": 0.49, "Zr": 0.11, "Sr": 0.0}, "threshold_shift_V": -1.371, "largest_force_left_eV_per_angstrom": 0.108, "dopants": {"Sr": {"effective_coordination_number": 5.29, "oxygen_bond_angstrom": 2.544, "share_of_its_oxygens_on_Si": 0.52, "share_of_its_oxygens_on_Hf": 0.52}, "Zr": {"effective_coordination_number": 4.87, "oxygen_bond_angstrom": 2.06, "share_of_its_oxygens_on_Si": 0.11, "share_of_its_oxygens_on_Hf": 0.72}}, "Si_O_Si_bridges": 44, "oxygens_on_one_Si": 8, "O_O_bonds": 0}, "structure_from_the_learned_potentials": {"cell_angstrom": [10.5, 10.5, 29.0], "elements": "O O Si O Si O Si O O O O Si O Si O O Si O O O O O O Si O O O O Si O O O Si Si Si O O Si O O Si O Si O O Si Si O O Si O Si Si O Si Si O O O O O O O O O O O Si O O Si Si Hf O O Hf O Hf Hf O O O O O O Hf O Hf O O O O O Hf Hf O Hf Hf O O Hf Hf O O Hf Hf Hf O O Hf O Hf O O O O O O Hf Hf O O O Hf O Hf O O O O O O O O O O O O Hf O O O Hf Hf Zr Sr O Sr O O Sr O O Zr O Zr O Sr O O O O Zr O", "tags": "11100011000100101010111111001111011110100100110001010000101110011011010122222211221222221121222212211121121121211122221212121121112111112112112111111111111111111111", "positions_angstrom": [[7.205, 2.823, 10.423], [3.308, 5.699, 9.923], [3.225, 6.19, 11.496], [10.055, 2.446, 8.948], [4.059, 4.326, 5.998], [10.076, 6.903, 7.79], [3.268, 10.032, 14.647], [9.997, 1.368, 14.468], [9.13, 8.247, 5.911], [6.52, 6.773, 7.753], [8.006, 0.011, 5.843], [4.431, 8.752, 10.522], [5.602, 4.932, 5.932], [1.937, 6.441, 5.69], [1.047, 7.354, 9.761], [5.473, 0.71, 6.58], [7.934, 6.683, 11.056], [7.048, 4.171, 7.985], [9.526, 6.507, 11.426], [9.766, 10.467, 7.696], [9.323, 0.492, 10.249], [5.483, 7.877, 9.736], [3.587, 9.582, 9.411], [2.908, 0.559, 9.347], [4.992, 3.826, 9.567], [1.614, 5.958, 11.86], [3.003, 5.303, 5.152], [2.064, 6.485, 7.315], [0.222, 0.019, 13.971], [7.398, 3.71, 13.002], [2.238, 3.349, 9.412], [6.175, 3.308, 15.279], [3.913, 1.186, 6.424], [0.441, 6.183, 10.746], [6.614, 4.085, 9.569], [5.254, 9.869, 11.45], [4.074, 5.316, 12.515], [9.46, 9.825, 6.206], [7.173, 5.391, 10.365], [7.665, 1.368, 8.038], [1.809, 9.397, 5.947], [8.026, 7.794, 9.821], [6.841, 5.403, 6.929], [6.835, 9.361, 7.956], [1.673, 10.49, 14.776], [0.65, 3.272, 9.823], [6.793, 7.977, 8.812], [0.389, 10.054, 5.422], [3.007, 0.001, 5.715], [4.505, 0.743, 11.907], [3.948, 2.685, 5.706], [3.524, 4.343, 9.077], [1.074, 7.456, 8.15], [0.328, 6.162, 5.385], [9.141, 1.09, 8.712], [9.542, 6.713, 6.263], [3.662, 0.387, 13.238], [3.537, 4.511, 7.479], [3.568, 1.282, 10.685], [3.424, 8.428, 14.631], [0.168, 4.792, 9.944], [3.166, 1.264, 7.87], [1.465, 8.93, 7.51], [0.609, 2.406, 11.235], [3.559, 7.794, 11.469], [2.218, 7.992, 5.185], [0.499, 0.029, 12.334], [7.01, 2.496, 12.013], [8.254, 5.712, 6.15], [1.354, 0.405, 9.765], [6.946, 0.243, 7.086], [0.284, 0.79, 10.947], [9.75, 8.783, 23.411], [2.747, 2.286, 21.842], [7.996, 4.69, 23.837], [7.999, 0.876, 22.322], [9.745, 2.288, 21.839], [4.498, 0.876, 22.326], [7.659, 9.9, 16.728], [7.944, 0.908, 20.177], [2.747, 7.534, 21.826], [0.999, 9.928, 23.843], [4.296, 9.072, 19.716], [8.002, 9.932, 23.843], [9.749, 5.006, 22.023], [6.249, 8.784, 23.415], [6.247, 10.26, 22.033], [1.0, 6.121, 22.305], [7.616, 3.61, 19.774], [1.272, 3.594, 20.15], [4.495, 9.931, 23.848], [8.464, 8.8, 19.663], [9.754, 7.534, 21.823], [2.749, 3.539, 23.424], [6.248, 3.542, 23.419], [7.996, 2.246, 23.795], [6.352, 8.652, 19.824], [9.747, 3.54, 23.421], [9.75, 10.26, 22.027], [9.475, 10.166, 17.4], [8.52, 4.962, 17.029], [7.93, 2.416, 14.671], [4.5, 2.244, 23.799], [4.309, 6.193, 20.225], [6.26, 5.339, 19.504], [0.999, 0.875, 22.321], [9.704, 3.341, 19.887], [1.158, 6.309, 20.207], [0.998, 7.485, 23.781], [9.75, 7.092, 19.477], [0.999, 4.684, 23.839], [2.77, 4.922, 19.569], [4.894, 3.801, 19.782], [4.438, 1.119, 20.169], [6.249, 5.007, 22.017], [8.001, 7.492, 23.777], [6.244, 2.286, 21.838], [2.75, 5.004, 22.025], [2.592, 7.973, 19.451], [7.999, 6.124, 22.304], [5.393, 2.054, 12.229], [4.5, 4.688, 23.839], [8.022, 6.2, 20.263], [2.748, 8.782, 23.413], [9.962, 1.938, 18.624], [9.759, 10.452, 19.376], [0.994, 2.241, 23.796], [0.984, 0.773, 20.286], [9.768, 4.936, 18.662], [2.482, 0.791, 18.057], [6.25, 7.537, 21.825], [7.656, 8.392, 15.535], [3.082, 2.886, 15.354], [5.312, 1.904, 17.777], [9.276, 7.068, 17.491], [6.182, 7.191, 18.685], [4.502, 7.491, 23.777], [4.197, 5.517, 15.89], [6.168, 2.17, 19.609], [2.748, 10.259, 22.03], [4.2, 0.082, 15.839], [2.895, 3.484, 18.158], [4.499, 6.123, 22.304], [4.237, 10.402, 17.836], [2.547, 1.949, 19.65], [6.168, 5.639, 14.049], [8.623, 5.843, 15.211], [2.966, 3.245, 13.08], [9.892, 9.156, 14.242], [6.642, 4.815, 17.6], [7.517, 9.463, 13.27], [0.656, 8.712, 19.346], [7.285, 0.665, 15.322], [2.938, 7.075, 16.161], [9.013, 3.265, 16.143], [4.532, 3.49, 16.472], [6.279, 9.937, 18.194], [0.86, 1.994, 16.493], [7.819, 1.29, 12.687], [1.055, 6.889, 15.641], [2.614, 6.342, 18.176], [7.19, 7.2, 12.357], [9.64, 7.492, 15.55], [3.134, 8.659, 17.507]]}, "structure_after_r2SCAN": {"cell_angstrom": [10.5, 10.5, 29.0], "elements": "O O Si O Si O Si O O O O Si O Si O O Si O O O O O O Si O O O O Si O O O Si Si Si O O Si O O Si O Si O O Si Si O O Si O Si Si O Si Si O O O O O O O O O O O Si O O Si Si Hf O O Hf O Hf Hf O O O O O O Hf O Hf O O O O O Hf Hf O Hf Hf O O Hf Hf O O Hf Hf Hf O O Hf O Hf O O O O O O Hf Hf O O O Hf O Hf O O O O O O O O O O O O Hf O O O Hf Hf Zr Sr O Sr O O Sr O O Zr O Zr O Sr O O O O Zr O", "tags": "11100011000100101010111111001111011110100100110001010000101110011011010122222211221222221121222212211121121121211122221212121121112111112112112111111111111111111111", "positions_angstrom": [[7.175, 2.82, 10.356], [3.268, 5.754, 9.865], [3.196, 6.211, 11.449], [10.055, 2.446, 8.948], [4.059, 4.326, 5.998], [10.076, 6.903, 7.79], [3.118, 10.098, 14.555], [9.894, 1.476, 14.35], [9.13, 8.247, 5.911], [6.52, 6.773, 7.753], [8.006, 0.011, 5.843], [4.408, 8.772, 10.508], [5.602, 4.932, 5.932], [1.937, 6.441, 5.69], [1.019, 7.375, 9.759], [5.473, 0.71, 6.58], [7.915, 6.698, 11.04], [7.048, 4.171, 7.985], [9.499, 6.507, 11.432], [9.766, 10.467, 7.696], [9.305, 0.497, 10.238], [5.482, 7.908, 9.735], [3.558, 9.579, 9.386], [2.882, 0.555, 9.329], [4.97, 3.873, 9.569], [1.593, 5.954, 11.829], [3.003, 5.303, 5.152], [2.064, 6.485, 7.315], [0.101, 0.102, 13.907], [7.332, 3.751, 12.903], [2.219, 3.387, 9.407], [6.015, 3.366, 15.132], [3.913, 1.186, 6.424], [0.407, 6.199, 10.735], [6.593, 4.109, 9.558], [5.196, 9.905, 11.436], [4.043, 5.297, 12.423], [9.46, 9.825, 6.206], [7.164, 5.409, 10.341], [7.665, 1.368, 8.038], [1.809, 9.397, 5.947], [8.038, 7.797, 9.797], [6.841, 5.403, 6.929], [6.835, 9.361, 7.956], [1.534, 10.551, 14.729], [0.632, 3.301, 9.81], [6.793, 7.977, 8.812], [0.389, 10.054, 5.422], [3.007, 0.001, 5.715], [4.439, 0.787, 11.872], [3.948, 2.685, 5.706], [3.506, 4.373, 9.074], [1.074, 7.456, 8.15], [0.328, 6.162, 5.385], [9.141, 1.09, 8.712], [9.542, 6.713, 6.263], [3.525, 0.457, 13.153], [3.537, 4.511, 7.479], [3.543, 1.319, 10.622], [3.269, 8.496, 14.479], [0.14, 4.818, 9.913], [3.166, 1.264, 7.87], [1.465, 8.93, 7.51], [0.601, 2.436, 11.219], [3.531, 7.808, 11.443], [2.218, 7.992, 5.185], [0.49, 0.061, 12.297], [6.957, 2.516, 11.943], [8.254, 5.712, 6.15], [1.327, 0.425, 9.735], [6.946, 0.243, 7.086], [0.266, 0.818, 10.923], [9.447, 8.875, 23.196], [2.443, 2.378, 21.627], [7.692, 4.782, 23.623], [7.695, 0.968, 22.108], [9.441, 2.38, 21.624], [4.194, 0.968, 22.111], [7.386, 9.923, 16.6], [7.682, 1.03, 19.969], [2.443, 7.626, 21.611], [0.695, 10.02, 23.628], [4.026, 9.153, 19.567], [7.698, 10.024, 23.629], [9.445, 5.098, 21.808], [5.945, 8.877, 23.2], [5.943, 10.353, 21.819], [0.696, 6.214, 22.091], [7.318, 3.719, 19.552], [0.968, 3.675, 19.937], [4.191, 10.023, 23.634], [8.186, 8.896, 19.45], [9.45, 7.626, 21.608], [2.445, 3.631, 23.209], [5.944, 3.634, 23.204], [7.692, 2.338, 23.58], [6.083, 8.715, 19.652], [9.443, 3.632, 23.206], [9.446, 10.352, 21.812], [9.215, 10.176, 17.197], [8.308, 5.088, 16.858], [7.808, 2.475, 14.577], [4.196, 2.336, 23.584], [3.982, 6.305, 20.002], [5.967, 5.443, 19.263], [0.695, 0.967, 22.106], [9.407, 3.383, 19.684], [0.877, 6.393, 20.0], [0.694, 7.578, 23.567], [9.481, 7.173, 19.307], [0.695, 4.776, 23.624], [2.469, 4.999, 19.335], [4.602, 3.914, 19.522], [4.148, 1.211, 19.943], [5.945, 5.099, 21.803], [7.697, 7.584, 23.562], [5.94, 2.379, 21.624], [2.446, 5.096, 21.81], [2.335, 8.04, 19.276], [7.695, 6.217, 22.089], [5.349, 2.078, 12.175], [4.196, 4.78, 23.625], [7.7, 6.328, 20.044], [2.444, 8.875, 23.199], [9.692, 2.01, 18.392], [9.506, 10.516, 19.156], [0.69, 2.333, 23.581], [0.691, 0.874, 20.078], [9.495, 5.027, 18.522], [2.222, 0.864, 17.874], [5.947, 7.629, 21.61], [7.417, 8.442, 15.376], [2.916, 2.968, 15.173], [5.071, 2.003, 17.588], [9.055, 7.149, 17.319], [5.864, 7.301, 18.456], [4.198, 7.583, 23.562], [4.011, 5.598, 15.743], [5.906, 2.25, 19.412], [2.444, 10.351, 21.815], [4.073, 0.13, 15.729], [2.58, 3.552, 17.943], [4.195, 6.215, 22.089], [3.98, 10.472, 17.731], [2.255, 2.039, 19.45], [6.051, 5.704, 13.976], [8.461, 5.94, 15.027], [2.771, 3.284, 12.921], [9.714, 9.269, 14.126], [6.415, 4.938, 17.37], [7.364, 9.521, 13.168], [0.381, 8.795, 19.171], [7.146, 0.735, 15.218], [2.737, 7.144, 15.995], [8.863, 3.396, 16.005], [4.364, 3.567, 16.304], [6.023, 10.076, 18.09], [0.722, 2.212, 16.339], [7.772, 1.315, 12.594], [0.858, 6.975, 15.434], [2.304, 6.42, 17.96], [7.124, 7.24, 12.295], [9.454, 7.596, 15.395], [2.903, 8.73, 17.349]]}, "run_times": ["melt and quench of 2 cells with the learned potential PET-MAD, 64 runs (164 atoms): 3,184 to 4,962 s each on 4 vCPUs (AMD EPYC, Intel Xeon).", "r²SCAN relaxation, 128 runs (164 atoms): 120 to 1,260 s each on 16 vCPUs (AMD EPYC, Intel Xeon).", "HSE06 single point, 4 runs (164 atoms): 461 to 1,024 s each on 16 vCPUs (AMD EPYC, Intel Xeon)."]}